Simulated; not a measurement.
{"property": "core-level binding energies and their shifts (XPS)", "surface": "bare 4H-SiC(11-20)", "species": "O (oxygen atom), adsorbed whole. It is bonded to 3 Si of the surface. Within the slab 1 Si–C bond opened and 1 C–C bond formed.", "structure_from": "r²SCAN+rVV10 in our DFT code relaxed it, after a search with a learned potential. It's the lowest structure found in which the adsorbate stays whole, and its reactions, which may lead lower, weren't searched for. In that functional it lies at -5.52 eV from the clean slab and the free adsorbate.", "series": ["Core levels after adsorption of single atoms on bare 4H-SiC(11-20), changing the element", "Core levels after adsorption of OHx on bare 4H-SiC(11-20), changing the number of H", "Core levels after adsorption of O on the bare nonpolar faces of hexagonal semiconductors, changing the compound"], "slab": "The slab was cut from the bulk crystal, with 7 atomic layers and a bare, relaxed back. The lowest 3 are held. The best arrangements from annealing with the learned potential PET-MAD-S were at most 0.01 eV lower in DFT. Here its cell has 56 Si, 56 C and O in all, on 1.07 nm², which makes 0.93 of the added species per nm².", "definition": "A binding energy is the energy that takes one electron out of that atom's core shell, with the other electrons relaxed and the nuclei held, as in the main line of an X-ray photoelectron spectrum (XPS). It counts from the clean face's vacuum level, with the substrate's own lines held where they are on the clean face, as spectra are aligned in practice. A measured spectrum counts from the sample's Fermi level, and so lies several eV lower, so it's the distances between the lines here, the substrate's included, that compare with one. A shift is this line less the other, so that a positive one is a higher binding energy. Its initial-state part is the change in the depth of the shell's Kohn–Sham level without a hole, and its final-state part is the rest, which is negative where the hole is better screened. Satellites, multiplets and vibrations are left out.", "method": "Plane-wave PAW DFT in VASP 6.6.1, in r²SCAN, HSE06 and PBEsol, all on that one structure, with a cutoff of 450 eV, real-space projectors, Gaussian smearing of 0.05 eV, a shifted 2×2 mesh, and the Coulomb kernel cut off across the vacuum. The PAW files are Si_GW, C and O. Each energy is the difference of two self-consistent total energies, with and without the hole (ΔSCF). The hole is spherical and has no spin, and the rest of the core is frozen. The runs have no spin. The electron leaves the slab. Our own classical correction turns the thin slab, with a hole in every cell, into a thick solid with one hole. It treats the hole as a charge in a layered dielectric (after Komsa and Pasquarello, Phys. Rev. Lett. 110, 095505, 2013), whose permittivity is the slab's own answer to a field in r²SCAN. With a hole the bands' fillings are held, with few or no empty bands, so VASP's warnings of too few bands and of their order are expected. The energy is minimised until a step gains under 3 meV, or for at most 16 steps (twice, if those still gain over 30), in PBEsol from the ground state's orbitals, and then in each other functional from the last one's. That aims at the state which grows out of the ground state, though where the hole pulls an empty level down, electrons can drift into it. HSE06 took one point of that mesh, plus r²SCAN's change from there to the whole mesh. Charges are Bader's, from critic2, and count the hole's own. They're only a rough guide to a shift, since a hole makes its atom's basin swell, and the border between two atoms of one element moves easily. So a species' gain of Bader electrons overstates what the hole draws from the slab, most of all where its atom is bonded to the surface. A bond here is a distance within about 0.4 Å of the sum of two covalent radii.", "scale": "The calculation gives only differences, so each functional is made to match one measured line of each element, which no shift depends on: O 1s at 539.9 eV in H2O gas (as given by Ozaki et al., 2016); Si 2p3/2 at 107.1 eV in SiH4 gas (our estimate from the 107.3 eV that Ozaki et al., 2016 give for Si 2p, which we take for the doublet's centre); C 1s at 290.84 eV in CH4 gas (as given by Wang and Chong, 2025).", "known_errors": "Our lab check was on bare and ended faces of Si, Ge, diamond and SiC, small organic molecules on Si and Ge, and bare III–V faces. r²SCAN missed 31 measured shifts between two lines of one element in one sample by 0.12 eV on average, or 25% of their mean size (HSE06 by 0.12 eV and PBEsol by 0.14 eV), and by 0.6 at most, and had the right sign in 24 of the 25 of 0.2 eV or more. It missed 6 distances between lines of unlike elements by 0.17 eV on average, or 0.06% (HSE06 by 0.16 eV and PBEsol by 0.24 eV), and by 0.3 at most. In a change of those from one species or surface to another it missed by 0.23 eV, or 25% of the changes' mean size. That met our own marks. On the molecules by which we chose the PAW files, r²SCAN's shifts differed on average from those of all-electron PySCF, whose whole core relaxes, by 0.03 eV for O (2%; 8 molecules; 0.05 eV in the final-state part alone), 0.18 eV for Si (7%; 6 molecules; 0.11 eV in the final-state part alone) and 0.05 eV for C (1%; 10 molecules; 0.03 eV in the final-state part alone). In tests on a few insulators and semiconductors, a line moved by 0.03 eV on average and 0.16 at most with the holes twice as far apart, at the same coverage (21 holes, in PBEsol); by 0.03 eV on average and 0.10 at most with a thicker slab (9 holes, in PBEsol); by 0.01 eV on average and 0.08 at most with a finer k-mesh (15 holes, in PBEsol); by 0.03 eV on average and 0.13 at most with a cutoff of 600 eV and exact projectors (9 holes, in r²SCAN). Between our thin slabs of one compound, the distance of the substrate's own lines from each other varies by up to about 0.4 eV (0.7 in SrTiO₃). No shift of a surface species from a free molecule was checked against measurements, and such a one also has the error of the face's vacuum level. The lines are for this coverage, and include the field of the species in the other cells. In three PBEsol tests outside metals, a quarter of the coverage moved a line by 0.14 to 0.37 eV, or 14 to 27% of the species' change to the vacuum level. A line also depends on its structure: bonds 0.02 Å shorter moved one molecule's Hf 4f by 0.22 eV.", "substrate": {"about": "Its own lines are of a hole on one atom near the clean slab's middle, which is only 5 Å under its outermost atoms, moved by their initial-state shifts to the mean of that element's atoms there.", "binding_energy_eV": {"Si 2p3/2": {"r²SCAN": 105.53, "HSE06": 105.56, "PBEsol": 105.57}, "C 1s": {"r²SCAN": 287.81, "HSE06": 287.9, "PBEsol": 288.1}}, "standard_deviation_of_those_atoms'_levels_in_r²SCAN_eV": {"Si": 0.1, "C": 0.08}, "electronic_permittivity_in_the_slab's_middle_in_r²SCAN": 7.5, "change_of_the_vacuum_level_from_the_clean_face's_in_r²SCAN_eV": 0.01}, "lines": [{"line": "O 1s", "atom": "O1", "which_is": "O, bonded to 3 Si of the surface", "atoms_like_it_with_itself": 1, "bond_lengths_ang": {"surface Si": [1.74, 1.82, 1.83]}, "height_over_the_clean_face's_outermost_heavy_atom_ang": -0.3, "binding_energy_eV": {"r²SCAN": 537.79, "HSE06": 537.68, "PBEsol": 537.83}, "shifts": [{"from": "free H2O's O bonded to 2 H", "eV": {"r²SCAN": -2.11, "HSE06": -2.22, "PBEsol": -2.07}, "initial-state_part_in_r²SCAN_eV": 2.03, "final-state_part_in_r²SCAN_eV": -4.14}], "in_r²SCAN": {"bader_charge_without_and_with_the_hole_e": [-1.68, -1.01], "species'_gain_of_bader_electrons_with_the_hole": 0.33, "correction_for_the_hole's_images_already_included_eV": 2.72}}, {"line": "Si 2p3/2", "atom": "Si2", "which_is": "surface Si bonded to 3 C, and to O of the species", "atoms_like_it_with_itself": 3, "bond_lengths_ang": {"C": [1.86, 1.89, 1.91], "species O": [1.82]}, "height_over_the_clean_face's_outermost_heavy_atom_ang": -0.1, "binding_energy_eV": {"r²SCAN": 106.08, "HSE06": 106.11, "PBEsol": 106.1}, "shifts": [{"from": "the substrate's own line", "eV": {"r²SCAN": 0.55, "HSE06": 0.55, "PBEsol": 0.53}, "initial-state_part_in_r²SCAN_eV": 0.52, "final-state_part_in_r²SCAN_eV": 0.03}], "in_r²SCAN": {"bader_charge_without_and_with_the_hole_e": [2.7, 1.78], "range_of_the_like_atoms'_initial-state_shifts_from_this_one_eV": [-0.01, 0.18], "correction_for_the_hole's_images_already_included_eV": 2.73}}, {"line": "C 1s", "atom": "C3", "which_is": "surface C bonded to C and 2 Si", "atoms_like_it_with_itself": 1, "bond_lengths_ang": {"C": [1.58], "Si": [1.91, 1.95]}, "height_over_the_clean_face's_outermost_heavy_atom_ang": 0.5, "binding_energy_eV": {"r²SCAN": 288.04, "HSE06": 288.07, "PBEsol": 288.37}, "shifts": [{"from": "the substrate's own line", "eV": {"r²SCAN": 0.23, "HSE06": 0.18, "PBEsol": 0.27}, "initial-state_part_in_r²SCAN_eV": 0.79, "final-state_part_in_r²SCAN_eV": -0.56}], "in_r²SCAN": {"bader_charge_without_and_with_the_hole_e": [-1.54, -1.63], "correction_for_the_hole's_images_already_included_eV": 2.78}}, {"line": "C 1s", "atom": "C4", "which_is": "surface C bonded to C and 3 Si", "atoms_like_it_with_itself": 1, "bond_lengths_ang": {"C": [1.58], "Si": [1.9, 1.92, 1.94]}, "height_over_the_clean_face's_outermost_heavy_atom_ang": 0.1, "binding_energy_eV": {"r²SCAN": 289.51, "HSE06": 289.64, "PBEsol": 289.71}, "shifts": [{"from": "the substrate's own line", "eV": {"r²SCAN": 1.7, "HSE06": 1.74, "PBEsol": 1.61}, "initial-state_part_in_r²SCAN_eV": 1.87, "final-state_part_in_r²SCAN_eV": -0.17}], "in_r²SCAN": {"bader_charge_without_and_with_the_hole_e": [-1.99, -1.99], "correction_for_the_hole's_images_already_included_eV": 2.73}}], "agreement_of_the_functionals": {"shifts_whose_sign_they_agree_on": 4, "shifts_whose_sign_they_disagree_on": 0, "their_mean_span": "0.10 eV, or 8% of the shifts' mean size"}, "clean_face's_top_atoms'_binding_energies_in_r²SCAN_eV": ["C bonded to 3 Si, 0.0 Å deep: 287.25", "Si bonded to 3 C, 0.3 Å deep: 105.29", "Si bonded to 4 C, 1.5 Å deep: 105.42", "C bonded to 4 Si, 1.5 Å deep: 287.97"], "structure": {"about": "In Å, with z along the outward normal. The atoms with lines are numbered, and the rest of the species and the slab's nearest atoms follow.", "cell_ang": [[10.652, 0.0, 0.0], [0.0, 10.068, 0.0], [0.0, 0.0, 20.0]], "atoms": ["O1 0.00 0.00 0.00", "Si2 0.22 1.79 0.23", "C3 1.97 1.37 0.87", "C4 3.20 2.26 0.43", "Si -0.95 -0.72 -1.26", "Si 1.76 -0.45 0.22", "C 0.84 2.47 -1.38", "C -1.56 2.42 0.26", "Si 4.97 1.60 0.20", "Si 3.50 4.13 0.14", "Si 2.55 1.76 -1.33", "C 2.64 -0.10 -1.37", "C -0.08 -0.10 -2.79", "C 1.67 7.76 0.29", "C -2.70 -0.10 -1.15", "Si 0.80 4.33 -1.23", "C -0.96 -2.58 -1.17", "Si -1.57 4.18 0.13", "Si -0.11 1.80 -2.81", "C 5.20 -0.14 0.34", "Si -2.69 1.79 -1.09", "C 3.51 2.43 -2.79", "C 2.55 4.98 -1.20", "C 0.00 5.02 0.31", "C 5.12 4.87 0.34", "Si 0.19 6.80 0.14", "C 6.10 2.39 -1.10", "Si 1.71 -0.75 -2.82"]}, "run_times": ["the ground state of a slab in VASP, in PBEsol and then r²SCAN, with its answer to a field (113 atoms): 495 s on 16 vCPUs (Intel Xeon).", "the ground state of a slab in VASP, in PBEsol and then r²SCAN and then HSE06 (113 atoms): 715 s on 16 vCPUs (Intel Xeon).", "a core hole of a slab in VASP, in PBEsol and then r²SCAN, 4 runs (113 atoms): 235 to 318 s each on 16 vCPUs (AMD EPYC, Intel Xeon).", "a core hole of a slab in VASP, in PBEsol and then r²SCAN and then HSE06, 4 runs (113 atoms): 485 to 764 s each on 16 vCPUs (AMD EPYC, Intel Xeon)."]}